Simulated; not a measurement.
{"formula": "La4Te7", "space_group": "P-42m", "property": "electric field gradients and quadrupole couplings", "method": {"name": "r²SCAN+rVV10", "program": "dft", "known_error": "In our tests on 74 crystals, 83 quadrupole couplings of various elements lay typically 10% from the measured ones, and within 25% four times in five, though small ones can be far off."}, "notes": ["The gradients are for atoms at rest. Vzz is the tensor's principal value of largest size. A coupling is the size of eQVzz/h, for the isotope's tabulated quadrupole moment Q (Stone, IAEA, INDC(NDS)-0833, 2021). A site's number counts its element's sites in the structure's order.", "Spin–orbit coupling is left out, which can move the gradients at and beside Te. In our tests it moved some heavy elements' by next to nothing, and Bi's in Bi₂Se₃ by over half."], "caution": "Some of these results are doubtful; see the notes after them.", "values": {"sites": {"La": {"Vzz_1e21_V_per_m2": 5.64, "asymmetry": 0.22, "Vzz_axis": "at 46° to its shortest bond (to Te)", "isotope": "139La", "quadrupole_coupling_size_MHz": 28.1, "highest_NQR_line_MHz": 5.99}, "Te1": {"Vzz_1e21_V_per_m2": -32.7, "asymmetry": 0.0}, "Te2": {"Vzz_1e21_V_per_m2": 39.3, "asymmetry": 0.22}, "Te3": {"Vzz_1e21_V_per_m2": -7.12, "asymmetry": 0.39}}}, "structure": {"cell": {"a": 6.343, "c": 9.176}, "sites": [["La", "4n", 0.2469, 0.2469, 0.272], ["Te", "1a", 0, 0, 0], ["Te", "2e", 0.5, 0, 0], ["Te", "4n", 0.2532, 0.2532, 0.6348]], "relaxed_in": "r²SCAN+rVV10", "starting_structure": "a calculated one, made by putting other elements into a structure from the Materials Project or the Crystallography Open Database and relaxing it with the learned potential PET-OMat"}, "ground_state": {"method": "r²SCAN+rVV10", "program": "dft", "energy_above_hull_meV_per_atom": 19, "magnetic_order": "none"}, "notes_on_the_results": {"notes": ["At La, a coarser mesh of k-points changes the gradient by 8%.", "At Te1, Te2 and Te3, a coarser mesh of k-points may change the gradient by up to a quarter, or by 0.04 × 10²¹ V/m² where it is small."]}, "run_times": {"this_property": ["r²SCAN+rVV10 single point with electric field gradients (11 atoms, 490 k-points): 28 s on 16 vCPUs (AMD EPYC).", "r²SCAN+rVV10 single point with electric field gradients (11 atoms, 256 k-points): 68 s on 4 vCPUs (AMD EPYC).", "Together these used 12 vCPU-minutes."]}}